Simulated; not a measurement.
{"material": "amorphous Si₀.₆Hf₀.₄O₁.₄₅N₀.₃₆ on GaN", "family": "amorphous insulators on GaN and silicon carbide", "design": {"channel": "GaN", "host": "Si", "guest": "Hf", "share": 0.4, "nitrogen": 0.2}, "what": "one periodic stack of amorphous Si₀.₆Hf₀.₄O₁.₄₅N₀.₃₆ and GaN(0001), with two interfaces", "formula": "Ga120Hf16H18N136O65Si24", "method": "Quenched from the melt with the learned potential PET-MAD, and partly relaxed in r²SCAN with the channel's inner planes held. The barriers use this stack's line-up, HSE06 edges for the channel, and dielectric-dependent PBE0 edges for the vibrating glass. The channel is two mirrored halves, whose backs are capped with hydrogen and face each other across a gap.", "check_against_measurements": {"summary": "Barriers for holes were compared with 18 photoemission values from three groups, mostly of simple oxides on GaN. A change of insulator within one group's values was 0.63 eV off, against 1.03 eV for predicting no change, but among the metal oxides alone it was hardly better than predicting no change. Barriers for electrons failed the same check (1.6 eV off, no better than no change), and oxynitrides, the interface's own dipole and the other properties are unchecked.", "properties": {"barrier for holes": {"bar": "missed, with an error in a change of 0.63 eV, where 0.5 was allowed and predicting no change gives 1.03", "least_change_taken_as_resolved": "0.65 eV"}}, "failed": {"barrier for electrons": "an error in a change of 1.63 eV, against a bar of 0.50 and 1.60 for predicting no change"}}, "known_limit": "Against 12 measured cases on GaN and SiC, ten of this method's conduction edges were within about 0.8 eV, as often high as low. MgO's was about 3 eV too low, and that of an oxide of Al and Ti 1.5 eV too high. So a change in the barrier for electrons between insulators was no better than predicting none.", "caveats": ["By our own rule, a cell is partly crystallised if its cations' strongest Bragg peak is over half a perfect crystal's. Glassy ones have 0.15 to 0.4 of it, and some lie between.", "The hybrid's gaps of these glasses can miss those of real films by about 2 eV either way. Silica's is 9.9 eV against a measured 8.9 (Afanas'ev and Stesmans, 2000), and MgO's barriers on GaN are 2.3 eV for holes and 0.1 for electrons, against a measured 1.2 and 2.8 (Supardan and colleagues, 2019)."], "against_photoemission": "This very pair wasn't compared. In the check's SiO₂ on GaN, the barrier for holes is within 0.1 eV of the median of 2 series of measurements (whose values span 1.2 eV). Nitrogen moves the valence edge, and this design may miss by another amount.", "quench_ps": 13.8, "partly_crystallised": false, "strongest_bragg_peak_of_the_cations": 0.221, "barriers_ev": {"electrons": 2.247, "holes": 0.908}, "r2scan_gap_at_one_k_point_ev": 1.746, "largest_force_left_ev_angstrom": 0.116, "structure_from_learned_potential": {"lattice_angstrom": [[9.567, 5.524, 0.0], [-9.567, 5.524, 0.0], [0.0, 0.0, 45.538]], "sites_fractional": [["Ga", 0.0008, 0.4938, 0.6169], ["Ga", 0.1766, 0.8398, 0.6148], ["Ga", 0.9971, 0.9936, 0.6193], ["Ga", 0.1705, 0.3341, 0.6073], ["Ga", 0.3354, 0.6674, 0.6161], ["Ga", 0.3322, 0.1761, 0.6163], ["Ga", 0.5, 0.4999, 0.6148], ["Ga", 0.6654, 0.8278, 0.6158], ["Ga", 0.5055, 0.0045, 0.6155], ["Ga", 0.6709, 0.3304, 0.6184], ["Ga", 0.84, 0.6609, 0.6182], ["Ga", 0.8436, 0.1688, 0.6167], ["N", 0.1682, 0.6653, 0.6039], ["N", 0.3418, 0.0113, 0.6015], ["N", 0.1594, 0.1589, 0.6003], ["N", 0.3419, 0.5084, 0.5993], ["N", 0.502, 0.8336, 0.6028], ["N", 0.5049, 0.3361, 0.6029], ["N", 0.671, 0.6648, 0.6031], ["N", 0.8317, 0.9942, 0.6038], ["N", 0.6747, 0.1662, 0.6022], ["N", 0.8365, 0.4956, 0.6024], ["N", 0.0035, 0.8304, 0.6026], ["N", 0.0009, 0.3345, 0.5994], ["Ga", 0.1662, 0.6658, 0.5595], ["Ga", 0.3349, 0.0021, 0.5589], ["Ga", 0.1653, 0.1631, 0.5581], ["Ga", 0.336, 0.5028, 0.5573], ["Ga", 0.5006, 0.8337, 0.5591], ["Ga", 0.5011, 0.3333, 0.5595], ["Ga", 0.6679, 0.6664, 0.5594], ["Ga", 0.834, 0.9998, 0.5598], ["Ga", 0.6682, 0.1672, 0.5595], ["Ga", 0.8335, 0.4993, 0.5597], ["Ga", 0.9999, 0.8329, 0.5598], ["Ga", 0.998, 0.3336, 0.5576], ["N", 0.0, 0.5, 0.5451], ["N", 0.1667, 0.8333, 0.5451], ["N", 0.0, 0.0, 0.5451], ["N", 0.1667, 0.3333, 0.5451], ["N", 0.3333, 0.6667, 0.5451], ["N", 0.3333, 0.1667, 0.5451], ["N", 0.5, 0.5, 0.5451], ["N", 0.6667, 0.8333, 0.5451], ["N", 0.5, 0.0, 0.5451], ["N", 0.6667, 0.3333, 0.5451], ["N", 0.8333, 0.6667, 0.5451], ["N", 0.8333, 0.1667, 0.5451], ["Ga", 0.0, 0.5, 0.5021], ["Ga", 0.1667, 0.8333, 0.5021], ["Ga", 0.0, 0.0, 0.5021], ["Ga", 0.1667, 0.3333, 0.5021], ["Ga", 0.3333, 0.6667, 0.5021], ["Ga", 0.3333, 0.1667, 0.5021], ["Ga", 0.5, 0.5, 0.5021], ["Ga", 0.6667, 0.8333, 0.5021], ["Ga", 0.5, 0.0, 0.5021], ["Ga", 0.6667, 0.3333, 0.5021], ["Ga", 0.8333, 0.6667, 0.5021], ["Ga", 0.8333, 0.1667, 0.5021], ["N", 0.1667, 0.6667, 0.488], ["N", 0.3333, 1.0, 0.488], ["N", 0.1667, 0.1667, 0.488], ["N", 0.3333, 0.5, 0.488], ["N", 0.5, 0.8333, 0.488], ["N", 0.5, 0.3333, 0.488], ["N", 0.6667, 0.6667, 0.488], ["N", 0.8333, 1.0, 0.488], ["N", 0.6667, 0.1667, 0.488], ["N", 0.8333, 0.5, 0.488], ["N", 0.0, 0.8333, 0.488], ["N", 1.0, 0.3333, 0.488], ["Ga", 0.1667, 0.6667, 0.445], ["Ga", 0.3333, 1.0, 0.445], ["Ga", 0.1667, 0.1667, 0.445], ["Ga", 0.3333, 0.5, 0.445], ["Ga", 0.5, 0.8333, 0.445], ["Ga", 0.5, 0.3333, 0.445], ["Ga", 0.6667, 0.6667, 0.445], ["Ga", 0.8333, 1.0, 0.445], ["Ga", 0.6667, 0.1667, 0.445], ["Ga", 0.8333, 0.5, 0.445], ["Ga", 0.0, 0.8333, 0.445], ["Ga", 1.0, 0.3333, 0.445], ["N", 0.0, 0.5, 0.431], ["N", 0.1667, 0.8333, 0.431], ["N", 0.0, 0.0, 0.431], ["N", 0.1667, 0.3333, 0.431], ["N", 0.3333, 0.6667, 0.431], ["N", 0.3333, 0.1667, 0.431], ["N", 0.5, 0.5, 0.431], ["N", 0.6667, 0.8333, 0.431], ["N", 0.5, 0.0, 0.431], ["N", 0.6667, 0.3333, 0.431], ["N", 0.8333, 0.6667, 0.431], ["N", 0.8333, 0.1667, 0.431], ["Ga", 0.0, 0.5, 0.388], ["Ga", 0.1667, 0.8333, 0.388], ["Ga", 0.0, 0.0, 0.388], ["Ga", 0.1667, 0.3333, 0.388], ["Ga", 0.3333, 0.6667, 0.388], ["Ga", 0.3333, 0.1667, 0.388], ["Ga", 0.5, 0.5, 0.388], ["Ga", 0.6667, 0.8333, 0.388], ["Ga", 0.5, 0.0, 0.388], ["Ga", 0.6667, 0.3333, 0.388], ["Ga", 0.8333, 0.6667, 0.388], ["Ga", 0.8333, 0.1667, 0.388], ["N", 0.1667, 0.6667, 0.3739], ["N", 0.3333, 1.0, 0.3739], ["N", 0.1667, 0.1667, 0.3739], ["N", 0.3333, 0.5, 0.3739], ["N", 0.5, 0.8333, 0.3739], ["N", 0.5, 0.3333, 0.3739], ["N", 0.6667, 0.6667, 0.3739], ["N", 0.8333, 1.0, 0.3739], ["N", 0.6667, 0.1667, 0.3739], ["N", 0.8333, 0.5, 0.3739], ["N", 0.0, 0.8333, 0.3739], ["N", 1.0, 0.3333, 0.3739], ["H", 0.3333, 1.0, 0.3515], ["H", 0.1667, 0.1667, 0.3515], ["H", 0.3333, 0.5, 0.3515], ["H", 0.5, 0.8333, 0.3515], ["H", 0.6667, 0.6667, 0.3515], ["H", 0.6667, 0.1667, 0.3515], ["H", 0.8333, 0.5, 0.3515], ["H", 0.0, 0.8333, 0.3515], ["H", 1.0, 0.3333, 0.3515], ["Ga", 0.9911, 0.5052, 0.9974], ["Ga", 0.1592, 0.8318, 0.0011], ["Ga", 0.9967, 0.0029, 0.9987], ["Ga", 0.1647, 0.3379, 0.9969], ["Ga", 0.3272, 0.6674, 0.0035], ["Ga", 0.3295, 0.1654, 0.9994], ["Ga", 0.4959, 0.4979, 0.0], ["Ga", 0.6617, 0.8287, 0.0001], ["Ga", 0.4952, 0.995, 0.002], ["Ga", 0.6621, 0.3323, 0.0008], ["Ga", 0.8262, 0.6663, 0.0004], ["Ga", 0.8303, 0.168, 0.0002], ["N", 0.1579, 0.6668, 0.0148], ["N", 0.3278, 0.9967, 0.0138], ["N", 0.1643, 0.1717, 0.0132], ["N", 0.3281, 0.4992, 0.014], ["N", 0.4966, 0.8313, 0.0157], ["N", 0.4943, 0.3294, 0.0142], ["N", 0.6611, 0.663, 0.0147], ["N", 0.8299, 1.0, 0.0132], ["N", 0.6633, 0.1633, 0.0146], ["N", 0.8276, 0.4998, 0.0144], ["N", 0.9957, 0.8362, 0.014], ["N", 0.9971, 0.3384, 0.0121], ["Ga", 0.1647, 0.6664, 0.0574], ["Ga", 0.3325, 0.9997, 0.0571], ["Ga", 0.1665, 0.1679, 0.0562], ["Ga", 0.3325, 0.4988, 0.0569], ["Ga", 0.5003, 0.8333, 0.0578], ["Ga", 0.4993, 0.3326, 0.0569], ["Ga", 0.666, 0.6659, 0.0571], ["Ga", 0.8332, 0.9999, 0.0565], ["Ga", 0.6668, 0.1664, 0.0573], ["Ga", 0.8332, 0.5, 0.0568], ["Ga", 0.9993, 0.834, 0.0569], ["Ga", 0.0005, 0.3348, 0.0559], ["N", 0.0, 0.5, 0.0711], ["N", 0.1667, 0.8333, 0.0711], ["N", 0.0, 0.0, 0.0711], ["N", 0.1667, 0.3333, 0.0711], ["N", 0.3333, 0.6667, 0.0711], ["N", 0.3333, 0.1667, 0.0711], ["N", 0.5, 0.5, 0.0711], ["N", 0.6667, 0.8333, 0.0711], ["N", 0.5, 0.0, 0.0711], ["N", 0.6667, 0.3333, 0.0711], ["N", 0.8333, 0.6667, 0.0711], ["N", 0.8333, 0.1667, 0.0711], ["Ga", 0.0, 0.5, 0.1141], ["Ga", 0.1667, 0.8333, 0.1141], ["Ga", 0.0, 0.0, 0.1141], ["Ga", 0.1667, 0.3333, 0.1141], ["Ga", 0.3333, 0.6667, 0.1141], ["Ga", 0.3333, 0.1667, 0.1141], ["Ga", 0.5, 0.5, 0.1141], ["Ga", 0.6667, 0.8333, 0.1141], ["Ga", 0.5, 0.0, 0.1141], ["Ga", 0.6667, 0.3333, 0.1141], ["Ga", 0.8333, 0.6667, 0.1141], ["Ga", 0.8333, 0.1667, 0.1141], ["N", 0.1667, 0.6667, 0.1281], ["N", 0.3333, 1.0, 0.1281], ["N", 0.1667, 0.1667, 0.1281], ["N", 0.3333, 0.5, 0.1281], ["N", 0.5, 0.8333, 0.1281], ["N", 0.5, 0.3333, 0.1281], ["N", 0.6667, 0.6667, 0.1281], ["N", 0.8333, 1.0, 0.1281], ["N", 0.6667, 0.1667, 0.1281], ["N", 0.8333, 0.5, 0.1281], ["N", 0.0, 0.8333, 0.1281], ["N", 1.0, 0.3333, 0.1281], ["Ga", 0.1667, 0.6667, 0.1711], ["Ga", 0.3333, 1.0, 0.1711], ["Ga", 0.1667, 0.1667, 0.1711], ["Ga", 0.3333, 0.5, 0.1711], ["Ga", 0.5, 0.8333, 0.1711], ["Ga", 0.5, 0.3333, 0.1711], ["Ga", 0.6667, 0.6667, 0.1711], ["Ga", 0.8333, 1.0, 0.1711], ["Ga", 0.6667, 0.1667, 0.1711], ["Ga", 0.8333, 0.5, 0.1711], ["Ga", 0.0, 0.8333, 0.1711], ["Ga", 1.0, 0.3333, 0.1711], ["N", 0.0, 0.5, 0.1852], ["N", 0.1667, 0.8333, 0.1852], ["N", 0.0, 0.0, 0.1852], ["N", 0.1667, 0.3333, 0.1852], ["N", 0.3333, 0.6667, 0.1852], ["N", 0.3333, 0.1667, 0.1852], ["N", 0.5, 0.5, 0.1852], ["N", 0.6667, 0.8333, 0.1852], ["N", 0.5, 0.0, 0.1852], ["N", 0.6667, 0.3333, 0.1852], ["N", 0.8333, 0.6667, 0.1852], ["N", 0.8333, 0.1667, 0.1852], ["Ga", 0.0, 0.5, 0.2281], ["Ga", 0.1667, 0.8333, 0.2281], ["Ga", 0.0, 0.0, 0.2281], ["Ga", 0.1667, 0.3333, 0.2281], ["Ga", 0.3333, 0.6667, 0.2281], ["Ga", 0.3333, 0.1667, 0.2281], ["Ga", 0.5, 0.5, 0.2281], ["Ga", 0.6667, 0.8333, 0.2281], ["Ga", 0.5, 0.0, 0.2281], ["Ga", 0.6667, 0.3333, 0.2281], ["Ga", 0.8333, 0.6667, 0.2281], ["Ga", 0.8333, 0.1667, 0.2281], ["N", 0.1667, 0.6667, 0.2422], ["N", 0.3333, 1.0, 0.2422], ["N", 0.1667, 0.1667, 0.2422], ["N", 0.3333, 0.5, 0.2422], ["N", 0.5, 0.8333, 0.2422], ["N", 0.5, 0.3333, 0.2422], ["N", 0.6667, 0.6667, 0.2422], ["N", 0.8333, 1.0, 0.2422], ["N", 0.6667, 0.1667, 0.2422], ["N", 0.8333, 0.5, 0.2422], ["N", 0.0, 0.8333, 0.2422], ["N", 1.0, 0.3333, 0.2422], ["H", 0.3333, 1.0, 0.2646], ["H", 0.1667, 0.1667, 0.2646], ["H", 0.3333, 0.5, 0.2646], ["H", 0.5, 0.8333, 0.2646], ["H", 0.6667, 0.6667, 0.2646], ["H", 0.6667, 0.1667, 0.2646], ["H", 0.8333, 0.5, 0.2646], ["H", 0.0, 0.8333, 0.2646], ["H", 1.0, 0.3333, 0.2646], ["N", 0.8282, 0.6324, 0.659], ["O", 0.1486, 0.3252, 0.6928], ["O", 0.4687, 0.4626, 0.9611], ["O", 0.9851, 0.5224, 0.7145], ["O", 0.8341, 0.1707, 0.9569], ["O", 0.093, 0.8434, 0.8669], ["Hf", 0.1824, 0.0124, 0.6741], ["O", 0.0936, 0.0668, 0.8584], ["N", 0.0045, 0.5526, 0.9561], ["O", 0.1166, 0.8365, 0.955], ["Hf", 0.3415, 0.6285, 0.8171], ["N", 0.3753, 0.592, 0.9148], ["Si", 0.7049, 0.7512, 0.8458], ["O", 0.1319, 0.5401, 0.8292], ["O", 0.596, 0.2396, 0.7702], ["Hf", 0.4106, 0.8468, 0.7576], ["Hf", 0.8184, 0.7842, 0.6814], ["O", 0.5308, 0.007, 0.6564], ["Hf", 0.991, 0.1655, 0.9356], ["Si", 0.0213, 0.154, 0.8714], ["Si", 0.1124, 0.5763, 0.7374], ["O", 0.388, 0.3654, 0.7039], ["O", 0.578, 0.2988, 0.8536], ["O", 0.7955, 0.6455, 0.7154], ["O", 0.8122, 0.2519, 0.7489], ["O", 0.1936, 0.3859, 0.646], ["O", 0.7974, 0.5006, 0.7639], ["N", 0.5659, 0.5355, 0.7565], ["O", 0.1755, 0.475, 0.7448], ["Si", 0.8265, 0.2063, 0.8438], ["O", 0.1709, 0.0189, 0.9103], ["N", 0.1553, 0.3517, 0.953], ["N", 0.2939, 0.2057, 0.6558], ["O", 0.4397, 0.3358, 0.8996], ["O", 0.8854, 0.0514, 0.8932], ["O", 0.4059, 0.258, 0.8106], ["Si", 0.9663, 0.675, 0.9442], ["Hf", 0.3537, 0.406, 0.9277], ["Hf", 0.4839, 0.7988, 0.9378], ["O", 0.1513, 0.1918, 0.8013], ["N", 0.1393, 0.5604, 0.8909], ["O", 0.2632, 0.7157, 0.7259], ["Hf", 0.159, 0.5332, 0.9366], ["O", 0.6302, 0.8001, 0.9615], ["Si", 0.0482, 0.3341, 0.6658], ["O", 0.4659, 0.7043, 0.7732], ["O", 0.001, 0.4534, 0.6589], ["O", 0.7989, 0.6894, 0.8619], ["Si", 0.8875, 0.8961, 0.7512], ["Si", 0.6227, 0.1379, 0.7931], ["O", 0.1189, 0.2578, 0.897], ["Hf", 0.097, 0.7049, 0.8074], ["Si", 0.7358, 0.3442, 0.7492], ["Si", 0.1859, 0.0056, 0.8756], ["O", 0.3623, 0.8153, 0.9048], ["N", 0.5202, 0.9157, 0.7193], ["Hf", 0.3548, 0.4757, 0.7393], ["N", 0.6806, 0.3092, 0.6588], ["Hf", 0.8212, 0.4796, 0.6863], ["O", 0.6598, 0.3022, 0.962], ["N", 0.5752, 0.6551, 0.8216], ["Hf", 0.3614, 0.8605, 0.6892], ["Si", 0.5289, 0.5979, 0.7874], ["O", 0.9587, 0.1684, 0.8398], ["Hf", 0.4493, 0.2456, 0.726], ["Si", 0.1554, 0.0012, 0.9457], ["Si", 0.3172, 0.6683, 0.8889], ["Si", 0.7122, 0.9678, 0.8841], ["Si", 0.4885, 0.2374, 0.8843], ["N", 0.3504, 0.4673, 0.7922], ["O", 0.3839, 0.6878, 0.857], ["O", 0.9242, 0.1874, 0.6538], ["O", 0.2396, 0.884, 0.6535], ["O", 0.9437, 0.6753, 0.9085], ["O", 0.0649, 0.8649, 0.8067], ["O", 0.4551, 0.1028, 0.6955], ["N", 0.9843, 0.9439, 0.6607], ["O", 0.3011, 0.1194, 0.9597], ["O", 0.7682, 0.2149, 0.8112], ["Hf", 0.7235, 0.0503, 0.732], ["O", 0.8388, 0.6749, 0.9605], ["O", 0.8131, 0.917, 0.7216], ["O", 0.3735, 0.7057, 0.6597], ["O", 0.2323, 0.0986, 0.7159], ["O", 0.1802, 0.8631, 0.7049], ["O", 0.3292, 0.2798, 0.7568], ["O", 0.4437, 0.5027, 0.657], ["O", 0.0355, 0.9037, 0.7452], ["O", 0.6065, 0.0074, 0.7734], ["O", 0.7007, 0.0623, 0.8585], ["O", 0.7268, 0.147, 0.6959], ["Si", 0.6067, 0.155, 0.6767], ["O", 0.5668, 0.1839, 0.9051], ["Si", 0.4798, 0.6534, 0.6731], ["Si", 0.7368, 0.5971, 0.7494], ["N", 0.9021, 0.3382, 0.8662], ["O", 0.5014, 0.9801, 0.9609], ["O", 0.9013, 0.0134, 0.7734], ["O", 0.3016, 0.7787, 0.8014], ["O", 0.3085, 0.6829, 0.9633], ["Si", 0.034, 0.4956, 0.861], ["Hf", 0.6441, 0.149, 0.9397], ["Hf", 0.9992, 0.0038, 0.811], ["O", 0.8045, 0.7457, 0.7674], ["O", 0.4551, 0.6267, 0.7072], ["O", 0.9712, 0.6036, 0.8503], ["O", 0.655, 0.8081, 0.8746], ["N", 0.3501, 0.1004, 0.8641], ["N", 0.6615, 0.3581, 0.7176], ["Si", 0.9424, 0.7027, 0.8736], ["O", 0.8212, 0.8934, 0.8307], ["N", 0.0213, 0.0253, 0.9567], ["Si", 0.2936, 0.344, 0.6722], ["O", 0.4929, 0.0795, 0.8157], ["Si", 0.4505, 0.1793, 0.8337], ["Si", 0.3065, 0.2969, 0.7921], ["Si", 0.1897, 0.9542, 0.734], ["O", 0.3137, 0.9717, 0.755], ["O", 0.6397, 0.7686, 0.6611], ["O", 0.6464, 0.9767, 0.9147], ["O", 0.0747, 0.6322, 0.7678]]}, "structure_after_r2scan": {"lattice_angstrom": [[9.567, 5.524, 0.0], [-9.567, 5.524, 0.0], [0.0, 0.0, 45.538]], "sites_fractional": [["Ga", 0.0022, 0.4941, 0.6172], ["Ga", 0.1777, 0.8393, 0.6154], ["Ga", 0.998, 0.9929, 0.6195], ["Ga", 0.1717, 0.3341, 0.6077], ["Ga", 0.3365, 0.6676, 0.6164], ["Ga", 0.334, 0.1765, 0.6164], ["Ga", 0.5015, 0.5003, 0.6149], ["Ga", 0.6664, 0.8284, 0.616], ["Ga", 0.5071, 0.0042, 0.6161], ["Ga", 0.6727, 0.3302, 0.6189], ["Ga", 0.8406, 0.6605, 0.6185], ["Ga", 0.8453, 0.1691, 0.6171], ["N", 0.1695, 0.6654, 0.6039], ["N", 0.3433, 0.011, 0.6018], ["N", 0.1607, 0.1592, 0.6004], ["N", 0.3431, 0.5086, 0.5994], ["N", 0.5027, 0.8335, 0.6027], ["N", 0.5066, 0.3368, 0.6029], ["N", 0.6718, 0.6653, 0.603], ["N", 0.8331, 0.9947, 0.6039], ["N", 0.6761, 0.166, 0.6023], ["N", 0.8379, 0.4955, 0.6026], ["N", 0.0049, 0.8303, 0.6027], ["N", 0.0026, 0.3349, 0.5996], ["Ga", 0.1663, 0.6659, 0.5597], ["Ga", 0.3351, 0.0022, 0.5592], ["Ga", 0.1652, 0.1631, 0.5583], ["Ga", 0.3361, 0.5029, 0.5575], ["Ga", 0.5007, 0.8338, 0.5593], ["Ga", 0.5013, 0.3335, 0.5596], ["Ga", 0.668, 0.6665, 0.5596], ["Ga", 0.8341, 0.9998, 0.56], ["Ga", 0.6683, 0.1672, 0.5597], ["Ga", 0.8336, 0.4993, 0.5599], ["Ga", 0.0002, 0.8329, 0.56], ["Ga", 0.9982, 0.3336, 0.5579], ["N", 0.0, 0.5, 0.5451], ["N", 0.1667, 0.8333, 0.5451], ["N", 0.0, 0.0, 0.5451], ["N", 0.1667, 0.3333, 0.5451], ["N", 0.3333, 0.6667, 0.5451], ["N", 0.3333, 0.1667, 0.5451], ["N", 0.5, 0.5, 0.5451], ["N", 0.6667, 0.8333, 0.5451], ["N", 0.5, 0.0, 0.5451], ["N", 0.6667, 0.3333, 0.5451], ["N", 0.8333, 0.6667, 0.5451], ["N", 0.8333, 0.1667, 0.5451], ["Ga", 0.0, 0.5, 0.5021], ["Ga", 0.1667, 0.8333, 0.5021], ["Ga", 0.0, 0.0, 0.5021], ["Ga", 0.1667, 0.3333, 0.5021], ["Ga", 0.3333, 0.6667, 0.5021], ["Ga", 0.3333, 0.1667, 0.5021], ["Ga", 0.5, 0.5, 0.5021], ["Ga", 0.6667, 0.8333, 0.5021], ["Ga", 0.5, 0.0, 0.5021], ["Ga", 0.6667, 0.3333, 0.5021], ["Ga", 0.8333, 0.6667, 0.5021], ["Ga", 0.8333, 0.1667, 0.5021], ["N", 0.1667, 0.6667, 0.488], ["N", 0.3333, 1.0, 0.488], ["N", 0.1667, 0.1667, 0.488], ["N", 0.3333, 0.5, 0.488], ["N", 0.5, 0.8333, 0.488], ["N", 0.5, 0.3333, 0.488], ["N", 0.6667, 0.6667, 0.488], ["N", 0.8333, 1.0, 0.488], ["N", 0.6667, 0.1667, 0.488], ["N", 0.8333, 0.5, 0.488], ["N", 0.0, 0.8333, 0.488], ["N", 1.0, 0.3333, 0.488], ["Ga", 0.1667, 0.6667, 0.445], ["Ga", 0.3333, 1.0, 0.445], ["Ga", 0.1667, 0.1667, 0.445], ["Ga", 0.3333, 0.5, 0.445], ["Ga", 0.5, 0.8333, 0.445], ["Ga", 0.5, 0.3333, 0.445], ["Ga", 0.6667, 0.6667, 0.445], ["Ga", 0.8333, 1.0, 0.445], ["Ga", 0.6667, 0.1667, 0.445], ["Ga", 0.8333, 0.5, 0.445], ["Ga", 0.0, 0.8333, 0.445], ["Ga", 1.0, 0.3333, 0.445], ["N", 0.0, 0.5, 0.431], ["N", 0.1667, 0.8333, 0.431], ["N", 0.0, 0.0, 0.431], ["N", 0.1667, 0.3333, 0.431], ["N", 0.3333, 0.6667, 0.431], ["N", 0.3333, 0.1667, 0.431], ["N", 0.5, 0.5, 0.431], ["N", 0.6667, 0.8333, 0.431], ["N", 0.5, 0.0, 0.431], ["N", 0.6667, 0.3333, 0.431], ["N", 0.8333, 0.6667, 0.431], ["N", 0.8333, 0.1667, 0.431], ["Ga", 0.0, 0.5, 0.388], ["Ga", 0.1667, 0.8333, 0.388], ["Ga", 0.0, 0.0, 0.388], ["Ga", 0.1667, 0.3333, 0.388], ["Ga", 0.3333, 0.6667, 0.388], ["Ga", 0.3333, 0.1667, 0.388], ["Ga", 0.5, 0.5, 0.388], ["Ga", 0.6667, 0.8333, 0.388], ["Ga", 0.5, 0.0, 0.388], ["Ga", 0.6667, 0.3333, 0.388], ["Ga", 0.8333, 0.6667, 0.388], ["Ga", 0.8333, 0.1667, 0.388], ["N", 0.1667, 0.6667, 0.3739], ["N", 0.3333, 1.0, 0.3739], ["N", 0.1667, 0.1667, 0.3739], ["N", 0.3333, 0.5, 0.3739], ["N", 0.5, 0.8333, 0.3739], ["N", 0.5, 0.3333, 0.3739], ["N", 0.6667, 0.6667, 0.3739], ["N", 0.8333, 1.0, 0.3739], ["N", 0.6667, 0.1667, 0.3739], ["N", 0.8333, 0.5, 0.3739], ["N", 0.0, 0.8333, 0.3739], ["N", 1.0, 0.3333, 0.3739], ["H", 0.3333, 1.0, 0.3515], ["H", 0.1667, 0.1667, 0.3515], ["H", 0.3333, 0.5, 0.3515], ["H", 0.5, 0.8333, 0.3515], ["H", 0.6667, 0.6667, 0.3515], ["H", 0.6667, 0.1667, 0.3515], ["H", 0.8333, 0.5, 0.3515], ["H", 0.0, 0.8333, 0.3515], ["H", 1.0, 0.3333, 0.3515], ["Ga", 0.9913, 0.5059, 0.9978], ["Ga", 0.1598, 0.8326, 0.0009], ["Ga", 0.9968, 0.0035, 0.999], ["Ga", 0.1645, 0.3386, 0.997], ["Ga", 0.3277, 0.6698, 0.0026], ["Ga", 0.3293, 0.1662, 0.9997], ["Ga", 0.4957, 0.498, 0.0001], ["Ga", 0.6612, 0.8285, 0.9999], ["Ga", 0.4959, 0.9965, 0.0016], ["Ga", 0.6624, 0.3333, 0.0011], ["Ga", 0.8266, 0.6668, 0.0006], ["Ga", 0.8312, 0.1693, 0.0005], ["N", 0.1588, 0.668, 0.0148], ["N", 0.3284, 0.9975, 0.0137], ["N", 0.1644, 0.1724, 0.0134], ["N", 0.3285, 0.5015, 0.0137], ["N", 0.4969, 0.8324, 0.0154], ["N", 0.4944, 0.3296, 0.0145], ["N", 0.6612, 0.6634, 0.0147], ["N", 0.8294, 0.0002, 0.0132], ["N", 0.6637, 0.1639, 0.0147], ["N", 0.8279, 0.5006, 0.0146], ["N", 0.9965, 0.8369, 0.0141], ["N", 0.9975, 0.3393, 0.0125], ["Ga", 0.165, 0.6666, 0.0573], ["Ga", 0.3326, 0.9997, 0.057], ["Ga", 0.1665, 0.1682, 0.0563], ["Ga", 0.3323, 0.4993, 0.0566], ["Ga", 0.5001, 0.8333, 0.0576], ["Ga", 0.4993, 0.3327, 0.057], ["Ga", 0.6659, 0.6659, 0.0571], ["Ga", 0.833, 0.9999, 0.0565], ["Ga", 0.6667, 0.1664, 0.0572], ["Ga", 0.8332, 0.5001, 0.0569], ["Ga", 0.9995, 0.8341, 0.0569], ["Ga", 0.0005, 0.335, 0.056], ["N", 0.0, 0.5, 0.0711], ["N", 0.1667, 0.8333, 0.0711], ["N", 0.0, 0.0, 0.0711], ["N", 0.1667, 0.3333, 0.0711], ["N", 0.3333, 0.6667, 0.0711], ["N", 0.3333, 0.1667, 0.0711], ["N", 0.5, 0.5, 0.0711], ["N", 0.6667, 0.8333, 0.0711], ["N", 0.5, 0.0, 0.0711], ["N", 0.6667, 0.3333, 0.0711], ["N", 0.8333, 0.6667, 0.0711], ["N", 0.8333, 0.1667, 0.0711], ["Ga", 0.0, 0.5, 0.1141], ["Ga", 0.1667, 0.8333, 0.1141], ["Ga", 0.0, 0.0, 0.1141], ["Ga", 0.1667, 0.3333, 0.1141], ["Ga", 0.3333, 0.6667, 0.1141], ["Ga", 0.3333, 0.1667, 0.1141], ["Ga", 0.5, 0.5, 0.1141], ["Ga", 0.6667, 0.8333, 0.1141], ["Ga", 0.5, 0.0, 0.1141], ["Ga", 0.6667, 0.3333, 0.1141], ["Ga", 0.8333, 0.6667, 0.1141], ["Ga", 0.8333, 0.1667, 0.1141], ["N", 0.1667, 0.6667, 0.1281], ["N", 0.3333, 1.0, 0.1281], ["N", 0.1667, 0.1667, 0.1281], ["N", 0.3333, 0.5, 0.1281], ["N", 0.5, 0.8333, 0.1281], ["N", 0.5, 0.3333, 0.1281], ["N", 0.6667, 0.6667, 0.1281], ["N", 0.8333, 1.0, 0.1281], ["N", 0.6667, 0.1667, 0.1281], ["N", 0.8333, 0.5, 0.1281], ["N", 0.0, 0.8333, 0.1281], ["N", 1.0, 0.3333, 0.1281], ["Ga", 0.1667, 0.6667, 0.1711], ["Ga", 0.3333, 1.0, 0.1711], ["Ga", 0.1667, 0.1667, 0.1711], ["Ga", 0.3333, 0.5, 0.1711], ["Ga", 0.5, 0.8333, 0.1711], ["Ga", 0.5, 0.3333, 0.1711], ["Ga", 0.6667, 0.6667, 0.1711], ["Ga", 0.8333, 1.0, 0.1711], ["Ga", 0.6667, 0.1667, 0.1711], ["Ga", 0.8333, 0.5, 0.1711], ["Ga", 0.0, 0.8333, 0.1711], ["Ga", 1.0, 0.3333, 0.1711], ["N", 0.0, 0.5, 0.1852], ["N", 0.1667, 0.8333, 0.1852], ["N", 0.0, 0.0, 0.1852], ["N", 0.1667, 0.3333, 0.1852], ["N", 0.3333, 0.6667, 0.1852], ["N", 0.3333, 0.1667, 0.1852], ["N", 0.5, 0.5, 0.1852], ["N", 0.6667, 0.8333, 0.1852], ["N", 0.5, 0.0, 0.1852], ["N", 0.6667, 0.3333, 0.1852], ["N", 0.8333, 0.6667, 0.1852], ["N", 0.8333, 0.1667, 0.1852], ["Ga", 0.0, 0.5, 0.2281], ["Ga", 0.1667, 0.8333, 0.2281], ["Ga", 0.0, 0.0, 0.2281], ["Ga", 0.1667, 0.3333, 0.2281], ["Ga", 0.3333, 0.6667, 0.2281], ["Ga", 0.3333, 0.1667, 0.2281], ["Ga", 0.5, 0.5, 0.2281], ["Ga", 0.6667, 0.8333, 0.2281], ["Ga", 0.5, 0.0, 0.2281], ["Ga", 0.6667, 0.3333, 0.2281], ["Ga", 0.8333, 0.6667, 0.2281], ["Ga", 0.8333, 0.1667, 0.2281], ["N", 0.1667, 0.6667, 0.2422], ["N", 0.3333, 1.0, 0.2422], ["N", 0.1667, 0.1667, 0.2422], ["N", 0.3333, 0.5, 0.2422], ["N", 0.5, 0.8333, 0.2422], ["N", 0.5, 0.3333, 0.2422], ["N", 0.6667, 0.6667, 0.2422], ["N", 0.8333, 1.0, 0.2422], ["N", 0.6667, 0.1667, 0.2422], ["N", 0.8333, 0.5, 0.2422], ["N", 0.0, 0.8333, 0.2422], ["N", 1.0, 0.3333, 0.2422], ["H", 0.3333, 1.0, 0.2646], ["H", 0.1667, 0.1667, 0.2646], ["H", 0.3333, 0.5, 0.2646], ["H", 0.5, 0.8333, 0.2646], ["H", 0.6667, 0.6667, 0.2646], ["H", 0.6667, 0.1667, 0.2646], ["H", 0.8333, 0.5, 0.2646], ["H", 0.0, 0.8333, 0.2646], ["H", 1.0, 0.3333, 0.2646], ["N", 0.827, 0.6314, 0.6592], ["O", 0.1532, 0.3281, 0.6933], ["O", 0.4644, 0.4544, 0.9617], ["O", 0.9899, 0.5249, 0.7148], ["O", 0.8385, 0.1746, 0.9577], ["O", 0.0896, 0.849, 0.8682], ["Hf", 0.1846, 0.0128, 0.6739], ["O", 0.1026, 0.0791, 0.8578], ["N", 0.005, 0.5535, 0.9566], ["O", 0.1147, 0.8379, 0.9548], ["Hf", 0.3368, 0.6234, 0.8167], ["N", 0.3733, 0.5882, 0.9169], ["Si", 0.7084, 0.7575, 0.8461], ["O", 0.1293, 0.5427, 0.8296], ["O", 0.5979, 0.2437, 0.7707], ["Hf", 0.4148, 0.8528, 0.7594], ["Hf", 0.8195, 0.7849, 0.6816], ["O", 0.5361, 0.0068, 0.6566], ["Hf", 0.9892, 0.1645, 0.9354], ["Si", 0.0274, 0.1629, 0.8712], ["Si", 0.1174, 0.5807, 0.7379], ["O", 0.3929, 0.3658, 0.7041], ["O", 0.5786, 0.3002, 0.8538], ["O", 0.8003, 0.6463, 0.7153], ["O", 0.8135, 0.2542, 0.7496], ["O", 0.1978, 0.3861, 0.6463], ["O", 0.7992, 0.5029, 0.7642], ["N", 0.5709, 0.5455, 0.7562], ["O", 0.1816, 0.4802, 0.7449], ["Si", 0.8307, 0.2152, 0.8446], ["O", 0.1699, 0.0264, 0.9106], ["N", 0.1532, 0.3512, 0.9535], ["N", 0.298, 0.2065, 0.6559], ["O", 0.4383, 0.3336, 0.8998], ["O", 0.8918, 0.0546, 0.8925], ["O", 0.4011, 0.2548, 0.8116], ["Si", 0.965, 0.6747, 0.9444], ["Hf", 0.3513, 0.4011, 0.9282], ["Hf", 0.4881, 0.8027, 0.937], ["O", 0.1501, 0.1955, 0.7998], ["N", 0.1453, 0.5695, 0.8914], ["O", 0.2672, 0.7232, 0.7271], ["Hf", 0.1594, 0.5343, 0.9368], ["O", 0.6283, 0.7968, 0.9613], ["Si", 0.0532, 0.3368, 0.6662], ["O", 0.4653, 0.7082, 0.7738], ["O", 0.0064, 0.4563, 0.6591], ["O", 0.7976, 0.6922, 0.8629], ["Si", 0.8909, 0.8993, 0.7515], ["Si", 0.6269, 0.1436, 0.7937], ["O", 0.1224, 0.2645, 0.8975], ["Hf", 0.0965, 0.7065, 0.8079], ["Si", 0.7375, 0.3467, 0.7496], ["Si", 0.1865, 0.0113, 0.8758], ["O", 0.3927, 0.8188, 0.8993], ["N", 0.5246, 0.9176, 0.7209], ["Hf", 0.3597, 0.4766, 0.739], ["N", 0.686, 0.309, 0.659], ["Hf", 0.8238, 0.4809, 0.6869], ["O", 0.6628, 0.3037, 0.9624], ["N", 0.5858, 0.6652, 0.8209], ["Hf", 0.3668, 0.8638, 0.6906], ["Si", 0.5331, 0.6046, 0.7874], ["O", 0.9643, 0.1801, 0.8401], ["Hf", 0.4509, 0.2394, 0.7269], ["Si", 0.1529, 0.0024, 0.9458], ["Si", 0.3246, 0.659, 0.8884], ["Si", 0.7174, 0.9738, 0.8842], ["Si", 0.4903, 0.238, 0.8846], ["N", 0.3552, 0.4697, 0.7921], ["O", 0.3787, 0.6412, 0.8572], ["O", 0.9291, 0.1905, 0.6539], ["O", 0.2406, 0.8834, 0.6539], ["O", 0.9421, 0.6746, 0.9089], ["O", 0.0686, 0.8693, 0.8078], ["O", 0.4583, 0.1007, 0.6954], ["N", 0.9856, 0.944, 0.6608], ["O", 0.2985, 0.1188, 0.9601], ["O", 0.7713, 0.2242, 0.8121], ["Hf", 0.7281, 0.0521, 0.7328], ["O", 0.8381, 0.6749, 0.9609], ["O", 0.8173, 0.916, 0.7215], ["O", 0.3751, 0.7059, 0.6595], ["O", 0.2329, 0.104, 0.7149], ["O", 0.181, 0.8669, 0.7058], ["O", 0.337, 0.2825, 0.7572], ["O", 0.4479, 0.5038, 0.657], ["O", 0.0462, 0.9206, 0.7477], ["O", 0.6107, 0.0123, 0.7742], ["O", 0.7057, 0.0696, 0.859], ["O", 0.7313, 0.1469, 0.6964], ["Si", 0.6118, 0.1547, 0.677], ["O", 0.57, 0.1863, 0.9053], ["Si", 0.4817, 0.6544, 0.6727], ["Si", 0.7404, 0.6002, 0.7494], ["N", 0.9034, 0.345, 0.8679], ["O", 0.5048, 0.9835, 0.9606], ["O", 0.8944, 0.0119, 0.7739], ["O", 0.3013, 0.7823, 0.8027], ["O", 0.3084, 0.6918, 0.9626], ["Si", 0.036, 0.5018, 0.8621], ["Hf", 0.6487, 0.1529, 0.9397], ["Hf", 0.0018, 0.0078, 0.811], ["O", 0.8146, 0.7487, 0.7673], ["O", 0.456, 0.6282, 0.7068], ["O", 0.973, 0.6089, 0.8511], ["O", 0.6551, 0.8133, 0.8747], ["N", 0.3522, 0.0987, 0.8648], ["N", 0.6622, 0.3575, 0.718], ["Si", 0.9416, 0.7062, 0.8742], ["O", 0.8302, 0.9025, 0.8328], ["N", 0.0191, 0.0263, 0.9571], ["Si", 0.2984, 0.3445, 0.6728], ["O", 0.4956, 0.0816, 0.816], ["Si", 0.4509, 0.1788, 0.8342], ["Si", 0.3083, 0.2986, 0.7921], ["Si", 0.1944, 0.9634, 0.7341], ["O", 0.328, 0.9933, 0.7537], ["O", 0.6419, 0.7699, 0.6608], ["O", 0.6602, 0.9854, 0.9158], ["O", 0.0776, 0.6352, 0.7682]]}, "definitions": "The barrier for holes is the channel's valence edge less the insulator's, and that for electrons is the insulator's conduction edge less the channel's. By our own rule, the glass's valence edge passes over one filled level for every 20 anions, which in oxides usually puts it 0.2 to 0.7 eV under the highest, and with nitrogen can put it further. Its conduction edge passes over up to as many empty levels that are spread over fewer than ten atoms.", "run_times": ["r²SCAN and HSE06 on the channel's crystal (4 atoms): 11 s on 16 vCPUs (Intel Xeon).", "melt, quench and vibrations of the glass with PET-MAD, 6 runs (113 atoms): 1,573 to 2,464 s each on 4 vCPUs (AMD EPYC, Intel Xeon).", "r²SCAN relaxation of the glass in the DFT code, 6 runs (113 atoms): 252 to 396 s each on 16 vCPUs (AMD EPYC).", "levels of the glass in the DFT code, once with HSE06 and twice with dielectric-dependent PBE0, 6 runs (113 atoms): 564 to 727 s each on 16 vCPUs (AMD EPYC, Intel Xeon).", "melt and quench of the insulator on the channel with PET-MAD, 10 runs (289 atoms): 620 to 1,483 s each on 16 vCPUs (AMD EPYC, Intel Xeon).", "r²SCAN relaxation of the stack in the DFT code, 10 runs (379 atoms): 554 to 1,099 s each on 16 vCPUs (AMD EPYC, Intel Xeon)."]}